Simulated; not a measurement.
{"formula": "Mo2N", "space_group": "I4_1/amd", "property": "a first look at the mean thermal expansion and, from orthorhombic up, each axis's", "method": {"name": "quasi-harmonic phonons in a learned potential, starting from the crystal as relaxed in r²SCAN", "program": "the learned potential PET-OMat", "settings": {"potential": "PET-OMat"}, "in_general": "The potential, not DFT, relaxes the crystal, whose phonons are calculated with it pulled and pushed. Grüneisen's relation gives the expansion, at the volume of 0 K. A potential's phonons can change erratically with strain. Which axis expands most is often wrong. The potential gives the forces and stresses. Our own scripts relax the crystal and take its compliance and force constants by finite differences, phonopy interpolates those, and the scripts sum over the modes."}, "caution": "Some of these results are doubtful; see the notes after them.", "values": {"mean_linear_thermal_expansion_at_300_K_by_a_learned_potential_in_10⁻⁶/K": null, "mean_linear_thermal_expansion_from_300_to_1000_K_by_a_learned_potential_in_10⁻⁶/K": null, "mean_Grüneisen_parameter_at_300_K_by_a_learned_potential": null, "thermal_pressure_coefficient_at_300_K_by_a_learned_potential_in_MPa/K": null, "Reuss_bulk_modulus_at_300_K_by_a_learned_potential_in_GPa": null, "heat_capacity_at_constant_pressure_at_300_K_by_a_learned_potential_in_J/(K·mol_of_atoms)": null, "thermal_expansion_along_a_at_300_K_by_a_learned_potential_in_10⁻⁶/K": null, "thermal_expansion_along_b_at_300_K_by_a_learned_potential_in_10⁻⁶/K": null, "thermal_expansion_along_c_at_300_K_by_a_learned_potential_in_10⁻⁶/K": null}, "structure": {"origin_choice": 2, "cell": {"a": 4.256, "c": 7.922}, "sites": [["Mo", "8e", 0, 0.25, 0.1386], ["N", "4a", 0, 0.75, 0.125]], "relaxed_in": "r²SCAN", "starting_structure": "a measured one from the Crystallography Open Database"}, "notes_on_the_results": {"notes": ["Thermal expansion, quasi-harmonic to first order, in the learned potential PET-OMat, which learned PBE: not settled, since on a structure that the potential relaxed and DFT didn't, the crystal's phonons, averaged over its pulls and pushes, have an imaginary mode of 66i cm⁻¹ at q = (0.03, 0.03, 0), which has 93% of its kinetic energy on Mo. It may be unstable, or turn so under a slight strain, but a potential can also invent such a mode. Here q is in the reciprocal axes of the conventional cell."]}, "run_times": {"this_calculation": ["The learned potential PET-OMat, relaxation (6 atoms): 9 s on 4 vCPUs (AMD EPYC).", "The learned potential PET-OMat, relaxation, and quasi-harmonic phonons in supercells (6-atom unit cell): 68 s on 4 vCPUs (AMD EPYC).", "Together these used 5.1 vCPU-minutes."]}}